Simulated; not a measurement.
{"formula": "K2FeCl5·H2O", "space_group": "Pnma", "property": "orbital make-up of the electronic states", "method": {"name": "r²SCAN+U (U = 2.5 eV on Fe), with Löwdin's projections of the states", "program": "our DFT code", "known_error": "In our tests on eleven compounds of Cr to Ni, VASP's U, which acts on other orbitals than our DFT code's, gave the d states 1 to 9 points more of the valence edge, in one made the lowest empty state another band's, and moved the d states' centre up by up to 0.4 eV and the anion's p down by up to 0.6 in the five where those were compared, while another choice of orbitals often changes a share by 10 to 60% of itself."}, "notes": ["Our DFT code projects the states on free atoms' orbitals, made orthogonal by Löwdin's method, and our own script averages over energy, so counts and shares are approximate.", "A shell's centre is the mean energy of the middle 80% of its filled states, over all its element's atoms, and its marks are the means around their 10% and 90% points. Its count includes its share of the bonds, so a formally empty shell has one too.", "What a shell has below the lowest energy that is counted, as in the 2s bands of N, O and F, is left out, so its count can be short.", "Energies are from the valence-band top, and states are counted down to −12 eV, or −17 for K 3p. A shell may have gaps between its marks, so its centre is a mean and needn't be a level. Weight in a distant band can pull a mark far out, and the centre too.", "The U lowers the filled states of the shell that it acts on and raises the empty ones, so these figures depend on its size.", "The shares of the highest filled and the lowest empty state are means over any states that are degenerate with them. Those within 0.3 eV can differ, since a flatter band nearby can outweigh that state.", "The rest of the states lies in shells that aren't named, such as most elements' outer s, or in no orbital, as between the atoms. Most metals' empty p shells aren't projected on, so their neighbours' counts and shares take in part of that weight.", "The remaining notes are on the crystal's structure and ground state.", "In our tests on five chlorides and bromides, the gap in r²SCAN with a U was up to 1.5 eV too narrow.", "r²SCAN+U can choose the wrong magnetic order, or give one to a crystal that really has none."], "values": {"filled_shells": {"K 3p": {"electrons_per_atom": 6.0, "centre_eV": -11.47, "lower_mark_eV": -11.5, "upper_mark_eV": -11.4}, "Fe 3d": {"electrons_per_atom": 5.7, "centre_eV": -5.71, "lower_mark_eV": -6.7, "upper_mark_eV": -1.9}, "O 2p": {"electrons_per_atom": 5.0, "centre_eV": -4.83, "lower_mark_eV": -8.0, "upper_mark_eV": -1.5}, "H 1s": {"electrons_per_atom": 0.4, "centre_eV": -7.52, "lower_mark_eV": -8.1, "upper_mark_eV": -3.7}, "Cl 3p": {"electrons_per_atom": 5.6, "centre_eV": -1.28, "lower_mark_eV": -2.8, "upper_mark_eV": -0.3}}, "shares_within_0.3_eV_of_the_valence_band_top_percent": {"Cl 3p": 93, "Fe 3d": 5, "O 2p": 1, "the rest": 1}, "shares_within_0.3_eV_of_the_conduction_band_bottom_percent": {"Fe 3d": 85, "Cl 3p": 12, "O 2p": 1, "the rest": 2}, "shares_of_the_highest_filled_state_percent": {"Cl 3p": 92, "Fe 3d": 6, "O 2p": 1, "the rest": 1}, "shares_of_the_lowest_empty_state_percent": {"Fe 3d": 91, "Cl 3p": 7, "the rest": 2}}, "structure": {"cell": {"a": 13.613, "b": 9.428, "c": 7.325}, "sites": [["K", "8d", 0.1497, 0.0022, 0.1304], ["Fe", "4c", 0.3906, 0.25, 0.1947], ["O", "4c", 0.0167, 0.25, 0.4608], ["H", "8d", 0.0371, 0.1664, 0.5301], ["Cl", "4c", 0.2495, 0.25, 0.3797], ["Cl", "4c", 0.2923, 0.25, 0.9232], ["Cl", "4c", 0.4924, 0.25, 0.4654], ["Cl", "8d", 0.1008, 0.4973, 0.6912]], "relaxed_in": "r²SCAN+U (U = 2.5 eV on Fe)", "starting_structure": "a measured one from the Crystallography Open Database"}, "ground_state": {"method": "r²SCAN+U", "program": "our DFT code", "energy_above_hull_meV_per_atom": 0, "magnetic_order": "antiferromagnetic"}, "notes_on_the_results": {"notes": ["The highest energy at which K 3p holds most of the states is −11.37 eV, and the next band begins 3.25 eV above that."]}, "run_times": {"this_property": ["Our DFT code, r²SCAN+U single point with density of states (44 atoms, 36 k-points, 192-point k-mesh for the density of states, spin-polarised): 13 min on 16 vCPUs (AMD EPYC)."]}}